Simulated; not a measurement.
{"formula": "C17H9Cl2NO3Pb", "space_group": "P-1", "property": "orbital make-up of the electronic states", "method": {"name": "r²SCAN+rVV10, with Löwdin's projections of the states", "program": "our DFT code", "known_error": "In our tests on 61 crystals, our DFT code and VASP agreed within 0.05 eV on a centre and 1 point on a share nine times in ten, but another choice of orbitals often changes a share by 10 to 60% of itself, and typically moves a centre by 0.1 eV, or by 0.3 for an early metal's d and 0.7 for a metal's p."}, "notes": ["Our DFT code projects the states on free atoms' orbitals, made orthogonal by Löwdin's method, and our own script averages over energy, so counts and shares are approximate.", "A shell's centre is the mean energy of the middle 80% of its filled states, over all its element's atoms, and its marks are the means around their 10% and 90% points. Its count includes its share of the bonds, so a formally empty shell has one too.", "Energies are from the valence-band top, and states are counted down to −12 eV, or −17 for Pb 6s. A shell may have gaps between its marks, so its centre is a mean and needn't be a level. Weight in a distant band can pull a mark far out, and the centre too.", "The shares of the highest filled and the lowest empty state are means over any states that are degenerate with them. Those within 0.3 eV can differ, since a flatter band nearby can outweigh that state.", "The rest of the states lies in shells that aren't named, such as most elements' outer s, or in no orbital, as between the atoms.", "These states are calculated without spin–orbit coupling, which would split Pb 6p."], "caution": "Some of these results are doubtful; see the notes after them.", "values": {"filled_shells": {"N 2p": {"electrons_per_atom": 3.5, "centre_eV": -4.5, "lower_mark_eV": -9.8, "upper_mark_eV": -1.3}, "H 1s": {"electrons_per_atom": 0.7, "centre_eV": -5.93, "lower_mark_eV": -9.7, "upper_mark_eV": -3.0}, "Pb 6s": {"electrons_per_atom": 1.9, "centre_eV": -5.64, "lower_mark_eV": -8.0, "upper_mark_eV": -0.2}, "Pb 6p": {"electrons_per_atom": 1.0, "centre_eV": -2.39, "lower_mark_eV": -5.0, "upper_mark_eV": -1.3}, "C 2p": {"electrons_per_atom": 2.7, "centre_eV": -5.34, "lower_mark_eV": -10.0, "upper_mark_eV": -1.2}, "O 2p": {"electrons_per_atom": 4.4, "centre_eV": -4.87, "lower_mark_eV": -9.3, "upper_mark_eV": -1.0}, "Cl 3p": {"electrons_per_atom": 5.5, "centre_eV": -1.46, "lower_mark_eV": -2.8, "upper_mark_eV": -0.5}}, "shares_within_0.3_eV_of_the_valence_band_top_percent": {"C 2p": 40, "Cl 3p": 31, "O 2p": 13, "Pb 6s": 9, "N 2p": 2, "Pb 6p": 1, "H 1s": 1, "the rest": 2}, "shares_within_0.3_eV_of_the_conduction_band_bottom_percent": {"C 2p": 67, "O 2p": 18, "N 2p": 10, "Pb 6p": 1, "Cl 3p": 1, "H 1s": 1, "the rest": 2}, "shares_of_the_highest_filled_state_percent": {"C 2p": 84, "O 2p": 10, "Cl 3p": 4, "Pb 6s": 1, "the rest": 1}, "shares_of_the_lowest_empty_state_percent": {"C 2p": 68, "O 2p": 18, "N 2p": 10, "H 1s": 1, "Pb 6p": 1, "Cl 3p": 1, "the rest": 2}}, "structure": {"cell": {"a": 7.074, "b": 10.049, "c": 11.216, "alpha": 102.84, "beta": 102.18, "gamma": 99.56}, "sites": [["N", "2i", 0.2392, 0.3054, 0.1707], ["H", "2i", 0.036, 0.9217, 0.6254], ["H", "2i", 0.1442, 0.7814, 0.2194], ["H", "2i", 0.1736, 0.5789, 0.0543], ["H", "2i", 0.203, 0.3301, -0.009], ["H", "2i", 0.2575, 0.6203, 0.7247], ["H", "2i", 0.3249, 0.4749, 0.8657], ["H", "2i", 0.302, 0.9764, 0.6584], ["H", "2i", 0.3562, 0.1459, 0.5562], ["H", "2i", 0.3699, 0.2336, 0.7869], ["Pb", "2i", 0.3143, 0.0647, 0.1029], ["C", "2i", 0.1684, 0.7193, 0.2864], ["C", "2i", 0.1732, 0.7682, 0.4102], ["C", "2i", 0.1691, 0.8992, 0.5988], ["C", "2i", 0.188, 0.5181, 0.123], ["C", "2i", 0.1909, 0.5797, 0.2482], ["C", "2i", 0.2088, 0.3816, 0.088], ["C", "2i", 0.1998, 0.6875, 0.4985], ["C", "2i", 0.2208, 0.4981, 0.3371], ["C", "2i", 0.2282, 0.5526, 0.4677], ["C", "2i", 0.2482, 0.362, 0.2922], ["C", "2i", 0.2646, 0.4681, 0.556], ["C", "2i", 0.2762, 0.5165, 0.6854], ["C", "2i", 0.2957, 0.3322, 0.5118], ["C", "2i", 0.2973, 0.2769, 0.3806], ["C", "2i", 0.3137, 0.4323, 0.7661], ["C", "2i", 0.3321, 0.2485, 0.5951], ["C", "2i", 0.3399, 0.2971, 0.7216], ["O", "2i", 0.1518, 0.8954, 0.4688], ["O", "2i", 0.191, 0.7631, 0.6115], ["O", "2i", 0.3422, 0.1629, 0.3445], ["Cl", "2i", 0.0777, 0.0515, 0.8713], ["Cl", "2i", 0.3844, 0.7798, 0.9749]], "relaxed_in": "r²SCAN+rVV10", "starting_structure": "a measured one from the Crystallography Open Database"}, "ground_state": {"method": "r²SCAN+rVV10", "program": "our DFT code", "energy_above_hull_meV_per_atom": 242, "magnetic_order": "none"}, "notes_on_the_results": {"notes": ["What a shell has below the lowest energy that is counted, as in the 2s bands of N, O and F, is left out, so its count can be short. That limit may run through a band here, so the marks and centres of C 2p may depend on it.", "The remaining notes are on the crystal's structure and ground state.", "Its volume ends 5% smaller than in the measured structure from which it began. The calculation leaves out thermal and zero-point expansion.", "Spin–orbit coupling narrows the gap in r²SCAN+rVV10 little, if at all. In our tests on such compounds of Pb, Bi or Po, that gap was typically 20 to 30% narrower than HSE06's, which may itself be too wide."]}, "run_times": {"this_property": ["Our DFT code, r²SCAN+rVV10 single point with density of states (66 atoms, 36 k-points, 324-point k-mesh for the density of states): 4.2 min on 16 vCPUs (AMD EPYC)."]}}